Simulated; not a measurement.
{"material": "amorphous Hf₈₂Sc₁₈ oxide", "nominal_atomic_percent": {"Hf": 28.18, "O": 65.64, "Sc": 6.19}, "how_its_cells_were_made": "The learned potential PET-MAD-S 1.6 cooled 6 melts of about 99 atoms (starting temperature 4200 to 4500 K) at 93 to 300 K/ps, with its pressure corrected to DFT's, to 45% of their starting temperature, and then to 300 K in a few ps. VASP, in r²SCAN+rVV10 without spin, then relaxed each glass's atoms and volume at 0 K. Springs kept the hot anions from pairing. So fast a quench leaves more disorder than a real glass has, and the composition may really crystallise or unmix.", "cell": "Number 2 of 6. One cell's values scatter about the glass's.", "atoms_in_the_cell": {"Hf": 28, "O": 65, "Sc": 6}, "structure": {"method": "A learned potential's quench, last relaxed in r²SCAN+rVV10 by our DFT code.", "cubic_cell_side_angstrom": 10.643, "positions_angstrom": {"Hf": [[8.43, 6.22, 0.5], [4.27, 10.23, 2.61], [2.47, 8.73, 7.57], [7.87, 9.84, 10.37], [8.82, 0.53, 5.77], [7.03, 2.72, 3.96], [1.85, 2.49, 2.95], [3.8, 4.34, 5.23], [3.39, 4.02, 9.86], [10.62, 0.71, 8.5], [1.76, 10.21, 4.7], [4.24, 7.67, 4.86], [3.15, 1.21, 7.28], [0.53, 3.27, 6.37], [8.61, 3.72, 8.41], [3.75, 7.59, 0.52], [3.09, 0.8, 10.47], [5.67, 0.13, 5.38], [6.21, 2.04, 0.4], [0.78, 9.02, 0.31], [5.51, 9.62, 8.43], [6.8, 7.93, 2.58], [8.46, 8.14, 6.99], [0.2, 3.36, 0.49], [6.97, 5.68, 5.49], [9.34, 0.43, 2.44], [0.6, 6.31, 8.9], [1.09, 6.29, 5.76]], "O": [[3.54, 0.11, 5.53], [9.38, 4.55, 1.2], [7.38, 9.72, 5.95], [8.76, 6.84, 2.55], [9.75, 9.98, 9.9], [5.55, 1.1, 3.65], [10.28, 10.17, 4.56], [4.89, 3.7, 0.48], [4.71, 4.37, 8.29], [3.95, 2.08, 9.1], [10.39, 4.59, 7.82], [2.84, 6.16, 4.53], [4.6, 1.03, 1.18], [4.71, 8.06, 9.35], [2.11, 4.48, 6.33], [7.41, 8.99, 8.6], [5.45, 9.19, 4.07], [7.93, 0.82, 1.04], [5.69, 4.18, 4.39], [8.78, 1.61, 3.94], [2.93, 9.58, 0.76], [5.9, 6.74, 4.0], [7.02, 1.67, 5.78], [10.57, 4.71, 5.11], [3.36, 3.72, 3.35], [1.49, 8.25, 9.21], [2.28, 6.64, 7.55], [4.46, 8.5, 6.75], [1.32, 4.68, 9.99], [7.02, 2.61, 9.23], [8.2, 5.31, 9.41], [0.94, 4.33, 2.4], [9.53, 10.06, 7.31], [6.07, 0.11, 9.96], [3.67, 5.98, 9.92], [6.78, 3.08, 2.02], [8.06, 9.46, 3.07], [2.47, 0.58, 2.98], [0.06, 1.85, 1.92], [1.78, 7.35, 1.1], [10.29, 7.16, 7.22], [9.58, 2.02, 6.99], [1.22, 0.32, 10.07], [9.86, 2.41, 9.62], [1.78, 8.35, 5.69], [8.45, 7.25, 5.16], [4.83, 5.91, 6.08], [2.28, 2.59, 0.63], [5.21, 8.7, 1.57], [3.0, 8.85, 3.61], [1.5, 2.23, 7.91], [10.13, 7.18, 10.36], [6.92, 6.83, 7.24], [8.12, 4.45, 4.21], [7.7, 8.2, 0.66], [0.44, 6.81, 3.79], [4.17, 2.65, 6.24], [1.26, 1.98, 4.86], [7.27, 4.1, 6.91], [5.32, 0.67, 7.34], [10.53, 9.45, 2.05], [1.46, 10.52, 7.02], [6.57, 6.08, 1.4], [3.43, 10.27, 8.67], [3.93, 6.2, 2.0]], "Sc": [[2.02, 6.06, 2.61], [5.34, 4.74, 2.18], [5.79, 2.79, 7.59], [4.84, 6.35, 8.11], [9.67, 8.26, 3.65], [9.73, 5.14, 3.27]]}}, "density": {"method": "The volume that VASP's r²SCAN+rVV10 gave after the learned potential's quench.", "known_error": "It was 4% from the measured density (root mean square) in 45 oxide glasses and dense films.", "g_per_cm3": 8.69}, "thermal_conductivity": {"method": "Calculated by the harmonic theory of Allen and Feldman, in r²SCAN+rVV10 without spin, by our plane-wave PAW DFT code. That relaxed the cell's atoms again at its volume, to 0.003 eV/Å, and found its force constants by perturbation theory, at 500 eV and Γ. They were interpolated to 4×4×4 wavevectors, with the long-ranged forces of the Born charges. A mode's diffusivity sums its couplings to the others by the heat flux, and we gave that sum's delta function a Gaussian's standard deviation of 1.1 meV, which is four spacings of the lower half of the modes. The modes have Bose–Einstein statistics, and the structure is frozen at every temperature. Anharmonicity, the long free paths of sound waves, any electrons' heat and a film's interfaces are left out.", "known_error": "It usually reads low, and it failed its check on films. For about 55 bulk oxide glasses at room temperature, it gave a median 0.8 of the measured value, and 0.65 to 1.1 for eight in ten. About a quarter of those were measured as diffusivities, which we multiplied by our own heat capacities. For 19 oxide and nitride films the median was 0.8 too, but that range was 0.5 to 1.6, and it predicted the changes between one laboratory's films no better than assuming none. In–Zn and In–Ga–Zn oxides read 0.45 to 0.75, and no oxide of Hf or Zr could be checked. Other temperatures are nearly unchecked, and the cold values can be much lower still, as Si₃N₄'s was at 100 K.", "cautions": ["Some of these results are doubtful; see the notes after them."], "at_300_k_w_per_m_k": 0.895, "along_x_y_and_z_at_300_k_w_per_m_k": [0.879, 0.963, 0.843], "by_temperature_w_per_m_k": {"100 K": 0.437, "150 K": 0.607, "200 K": 0.735, "250 K": 0.828, "300 K": 0.895, "400 K": 0.977, "500 K": 1.02, "600 K": 1.05}, "notes_on_the_results": {"cautions": ["In this cell, some interpolated modes away from Γ are imaginary, and are left out."]}}, "dielectric_response": {"method": "Perturbation theory in r²SCAN+rVV10 by our DFT code, on a shifted 2×2×2 mesh, with the ions' part from the harmonic modes at Γ. One soft mode can dominate that part in a cell.", "known_error": "These weren't themselves checked against measurements. In 356 oxide cells both constants were a median 2% above those of a method in VASP, whose static constant erred by about 25% against measured oxides. That one was 1.6 to 1.8 times too high for five of nine films with much La or Zr, and only 0.4 to 0.6 of the four highest measured constants, those of Nb₂O₅, SrTa₂O₆, LaLuO₃ and a bismuth borate.", "electronic_dielectric_constant": 4.41, "static_dielectric_constant": 21.0, "mean_born_charges_e": {"Hf": 5.03, "O": -2.53, "Sc": 3.91}}, "notes_on_the_results": {"remarks": ["2 of the 6 melts showed Bragg peaks at first, and ended amorphous only when cooled again, faster."]}, "run_times": ["r²SCAN+rVV10 relaxation, perturbation theory with a field and Allen–Feldman sums in our DFT code (99 atoms): 769 s on 16 vCPUs (AMD EPYC)."]}